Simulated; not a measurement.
{"formula": "Li3Ni2OsO6", "space_group": "C2/m", "property": "relaxed structure and formation energy", "method": {"name": "r²SCAN+U (U = 2.4 eV on Ni)", "program": "dft", "known_error": "On oxides and halides with a U in our tests, it missed measured formation enthalpies by 0.03 eV per atom and volumes by 1% on average. Its competing phases and elements may have used any of our builds. Put on one zero, their energies agreed within 0.13 meV per atom in nine of ten, but about one magnetic run in fifty ended in another state."}, "notes": ["A learned potential took the relaxation's first steps, and DFT finished it. No distortion of lower symmetry was looked for, except any that an order of spins or orbitals brings, so the crystal may be unstable against one.", "The values with spin–orbit coupling rest on a further run, with no atom moved and the spins started along c. All the others leave it out.", "The hull is built from a list of measured and predicted phases of these elements, in the same method. Most of those were relaxed by a learned potential and then loosely by DFT, which in a few left the potential's cell as it was.", "The energies of the metals with a U, and of O₂, F₂ and Cl₂, each have a shift that is fitted to measured formation enthalpies.", "A label such as Li1 counts that element's sites, in the structure's order.", "The formation energy is relative to bcc Li, Ni's fitted energy, hcp Os and O₂'s fitted energy.", "Our list of phases has no other structure of this formula, so none was compared.", "Its gap is called direct or indirect in the zone of the magnetic cell, which is twice as large as the crystal's primitive cell and folds its bands.", "With spin–orbit coupling a gap in r²SCAN+U is usually too narrow, so it needn't be nearer the real one than the gap without.", "The magnetic orders were compared without spin–orbit coupling, which is strong on Os, and can change which is lowest.", "r²SCAN+U can choose the wrong magnetic order, or give one to a crystal that really has none."], "caution": "Some of these results are doubtful; see the notes after them.", "values": {"formation_energy_eV_per_atom": -1.663, "energy_above_hull_meV_per_atom": 1, "band_gap_eV": 1.37, "gap_is_direct": true, "least_direct_gap_eV": 1.37, "density_g_per_cm3": 6.42, "volume_Å3_per_atom": 9.15, "magnetic_order": "antiferromagnetic", "kind_of_order_is_decided_in_this_method": true, "net_moment_μB_per_formula_unit": 0.0, "formation_energy_with_spin_orbit_eV_per_atom": -1.664, "band_gap_with_spin_orbit_eV": 1.21, "dimensions_of_bonding": 3, "is_polar": false, "nearest_neighbours_Å": {"Os–O": 1.97, "Ni–O": 2.07, "Li–O": 2.11}, "neighbours": {"Li1": "6 O (4 at 2.11 and 2 at 2.22 Å) [LiO₆ octahedron, angles 85 to 95°]", "Li2": "6 O (2 at 2.12, 2 at 2.14 and 2 at 2.17 Å) [LiO₆ octahedron, angles 84 to 93°]", "Ni": "6 O (2 at 2.07 and 4 at 2.08 Å) [NiO₆ octahedron, angles 83 to 94°]", "Os": "6 O (2 at 1.97 and 4 at 1.98 Å) [OsO₆ octahedron]", "O1": "1 Os at 1.97 Å, 2 Ni at 2.07 Å and 3 Li (2 at 2.14 and 1 at 2.22 Å)", "O2": "1 Os at 1.98 Å, 2 Ni at 2.08 Å and 3 Li (1 at 2.11, 1 at 2.12 and 1 at 2.17 Å)"}, "shortest_distances_of_other_pairs_Å": {"Li–Ni": 2.93, "Li–Li": 2.94, "Li–Os": 2.94, "Ni–Ni": 2.97, "Ni–Os": 2.97}, "lowest_mixture_of_other_formulas": [{"formula": "Li3OsO4", "space_group": "P-1", "share_of_atoms": 0.667, "formation_energy_eV_per_atom": -1.88, "structure_is_from": "our own calculations"}, {"formula": "NiO", "space_group": "Fm-3m", "share_of_atoms": 0.333, "formation_energy_eV_per_atom": -1.234, "structure_is_from": "the Materials Project"}], "energy_above_that_mixture_meV_per_atom": 1}, "structure": {"cell": {"a": 5.156, "b": 8.912, "c": 5.083, "beta": 109.95}, "sites": [["Li", "2a", 0, 0, 0], ["Li", "4g", 0, 0.3294, 0], ["Ni", "4h", 0, 0.1666, 0.5], ["Os", "2d", 0, 0.5, 0.5], ["O", "4i", 0.2587, 0, 0.7288], ["O", "8j", 0.2369, 0.3409, 0.733]], "relaxed_in": "r²SCAN+U (U = 2.4 eV on Ni)", "before_relaxation": {"source": "a calculated one from the Alexandria database", "space_group": "C2/m", "cell": {"a": 5.187, "b": 8.971, "c": 5.177, "beta": 109.68}, "sites": [["Li", "2a", 0, 0, 0], ["Li", "4g", 0, 0.3301, 0], ["Ni", "4h", 0, 0.1668, 0.5], ["Os", "2d", 0, 0.5, 0.5], ["O", "4i", 0.2593, 0, 0.7307], ["O", "8j", 0.2373, 0.3409, 0.7346]]}}, "notes_on_the_results": {"notes": ["Through its 6 O, each Li shares edges with 6 Li, 4 Ni and 2 Os, and corners with 4 Ni and 2 Os. Through its 6 O, Ni shares edges with 6 Li, 3 Ni and 3 Os, and corners with 6 Li. Through its 6 O, Os shares edges with 6 Li and 6 Ni, and corners with 6 Li.", "The relaxed crystal is itself among the listed phases, one from our own calculations.", "Occupations of the d shells' natural orbitals, out of 1 for each spin, with U = 2.4 eV on Ni: Ni, majority 1.00 × 3, 0.99 × 2 and minority 1.00 × 3, 0.16 × 2.", "The crystal has moments on Os, which has no U, and in our tests on such compounds the gap in r²SCAN+U was typically a third of HSE06's."]}, "run_times": {"relaxation_and_ground_state": ["The learned potential PET-OMat, first guess at the structure, which DFT may not use (12 atoms): 10 s on 4 vCPUs (AMD EPYC).", "r²SCAN+U single point, 12 runs: from 7 s (12 atoms, 4×4×4 k-mesh, light settings) to 30 s (24 atoms, 32 k-points, spin-polarised, light settings) on 4 vCPUs (Intel Xeon), summing to 4.3 min.", "r²SCAN+U single point, 7 runs (spin-polarised): from 4 s (24 atoms, 32 k-points, light settings) to 13 s (12 atoms, 360 k-points) on 16 vCPUs, summing to 64 s.", "r²SCAN+U relaxation, 3 runs (spin-polarised): from 6 s (12 atoms, 100 k-points, 5 steps) to 9 s (24 atoms, 42 k-points, 6 steps) on 16 vCPUs (AMD EPYC), summing to 23 s.", "r²SCAN+U single point with band energies, 2 runs (24 atoms, 225 k-points, spin-polarised): 12 s (bands at 18 k-points) and 39 s (bands at 79 k-points) on 16 vCPUs.", "r²SCAN+U single point with band energies (24 atoms, 32 k-points, bands at 8 k-points, spin-polarised): 23 s on 4 vCPUs (Intel Xeon).", "r²SCAN+U+SOC single point with band energies, 2 runs (24 atoms, 32 k-points): 13 s (bands at 8 k-points) and 47 s (with a search for the band edges over many further k-points) on 16 vCPUs.", "Together these used 72 vCPU-minutes."]}}